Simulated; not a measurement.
{"formula": "V2Te3", "space_group": "C2/m", "property": "band gap", "method": {"name": "HSE06, without phonons or spin–orbit coupling", "program": "dft", "known_error": "In our tests on 44 magnetic insulators of 3d metals, HSE06 missed the measured gap, mostly an edge of absorption, by 0.7 eV on average, and was usually too wide."}, "notes": ["HSE06 can open a false gap in a magnetic chalcogenide, pnictide or intermetallic compound of V, Cr, Fe, Co or Ni that is really a metal, or make a real gap far too wide: in one of our tests three times the measured one.", "HSE06 with spin–orbit coupling isn't set up here for magnets.", "Spin–orbit coupling, which is left out, may change this gap.", "Coordinates of k are in the reciprocal axes of the conventional cell.", "The remaining notes are on the crystal's structure and ground state.", "r²SCAN+rVV10 can choose the wrong magnetic order, or give one to a crystal that really has none."], "values": {"band_gap_eV": 0.28, "gap_type": "indirect", "valence_top_at": "zone-boundary point k = (0, 0, 0.5)", "conduction_bottom_at": "zone-boundary point k = (0.5, 0.5, 0)", "least_direct_gap_eV": 0.88, "least_direct_gap_at": "zone-boundary point k = (0, 0, 0.5)", "band_gap_with_spin_orbit_eV": null}, "structure": {"cell": {"a": 14.426, "b": 3.519, "c": 12.244, "beta": 123.84}, "sites": [["V", "4i", 0.0769, 0, 0.1306], ["V", "4i", 0.2657, 0, 0.602], ["Te", "4i", 0.0756, 0, 0.3548], ["Te", "4i", 0.3029, 0, 0.2911], ["Te", "4i", 0.3973, 0, 0.0261]], "relaxed_in": "r²SCAN+rVV10", "starting_structure": "a calculated one from the Open Quantum Materials Database"}, "ground_state": {"method": "r²SCAN+rVV10", "program": "dft", "energy_above_hull_meV_per_atom": 145, "band_gap_eV": 0.32, "band_gap_with_spin_orbit_eV": 0.28, "magnetic_order": "antiferromagnetic"}, "notes_on_the_results": {"notes": ["The remaining notes are on the crystal's structure and ground state.", "Another structure of this formula, one built by analogy in space group P-1, lies 140 meV per atom below the crystal."]}, "run_times": {"this_property": ["HSE06 single point with band energies (10 atoms, 36 k-points, bands at 9 k-points, spin-polarised): 1.7 min on 16 vCPUs (AMD EPYC).", "PBEsol+U single point, 4 runs (10 atoms, 16 k-points, spin-polarised): 10 to 16 s each on 4 vCPUs (AMD EPYC), summing to 54 s.", "PBEsol+U search for the lowest filling of the orbitals (10 atoms, 16 k-points, spin-polarised, light settings): 2.5 min on 4 vCPUs (AMD EPYC).", "PBEsol+U single point (10 atoms, 16 k-points, spin-polarised): 2.4 min on 4 vCPUs (AMD EPYC).", "HSE06 single point (10 atoms, 36 k-points, spin-polarised): 5.2 min on 16 vCPUs (AMD EPYC).", "Together these used 2.2 vCPU-hours."]}}